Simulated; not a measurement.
{"formula": "C26H24MnN6O2S2", "space_group": "P-1", "property": "altermagnetism and spin splitting", "method": {"name": "r²SCAN+rVV10", "program": "dft", "known_error": "Its classing of a given order agreed with a second analysis for all 137 antiferromagnets in our tests, so it is as sure as the calculated order and structure."}, "notes": ["The remaining notes are on the crystal's structure and ground state.", "Without a U, the gap in r²SCAN+rVV10 of a compound with moments on an open d shell can be several times too narrow.", "r²SCAN+rVV10 can choose the wrong magnetic order, or give one to a crystal that really has none."], "values": {"is_altermagnet": false, "largest_spin_moment_within_a_sphere_μB": 4.11}, "structure": {"cell": {"a": 5.661, "b": 8.641, "c": 12.666, "alpha": 85.59, "beta": 84.66, "gamma": 74.27}, "sites": [["N", "2i", 0.0202, 0.7663, 0.9374], ["N", "2i", 0.0537, 0.4276, 0.1468], ["N", "2i", 0.3253, 0.8913, 0.0809], ["H", "2i", 0.049, 0.4536, 0.3599], ["H", "2i", 0.1208, 0.3624, 0.6933], ["H", "2i", 0.1324, 0.05, 0.2771], ["H", "2i", 0.1994, 0.6235, 0.1531], ["H", "2i", 0.2626, 0.2033, 0.5751], ["H", "2i", 0.3058, 0.7966, 0.7], ["H", "2i", 0.3328, 0.2089, 0.1208], ["H", "2i", 0.3018, 0.4034, 0.8566], ["H", "2i", 0.3733, 0.4385, 0.208], ["H", "2i", 0.3937, 0.6457, 0.9656], ["H", "2i", 0.4161, 0.0536, 0.4127], ["H", "2i", 0.4646, 0.6558, 0.5332], ["Mn", "1a", 0, 0, 0], ["C", "2i", 0.0667, 0.5609, 0.311], ["C", "2i", 0.064, 0.1177, 0.3474], ["C", "2i", 0.113, 0.7183, 0.4685], ["C", "2i", 0.1465, 0.279, 0.1104], ["C", "2i", 0.1372, 0.2033, 0.5153], ["C", "2i", 0.1832, 0.7977, 0.639], ["C", "2i", 0.1871, 0.5153, 0.2017], ["C", "2i", 0.1861, 0.5189, 0.8791], ["C", "2i", 0.2206, 0.6399, 0.3683], ["C", "2i", 0.2292, 0.6401, 0.9313], ["C", "2i", 0.2239, 0.1191, 0.4241], ["C", "2i", 0.2719, 0.7188, 0.5465], ["C", "2i", 0.4957, 0.9067, 0.1216], ["O", "2i", 0.4326, 0.6351, 0.3357], ["S", "2i", 0.2717, 0.0683, 0.8223]], "relaxed_in": "r²SCAN+rVV10", "starting_structure": "a measured one from the Crystallography Open Database"}, "ground_state": {"method": "r²SCAN+rVV10", "program": "dft", "energy_above_hull_meV_per_atom": 207, "magnetic_order": "antiferromagnetic"}, "notes_on_the_results": {"notes": ["In the calculated order, spins are opposed in all of the Mn–Mn pairs at 5.66 Å. The real crystal's pattern can be another.", "It isn't an altermagnet, since a translation takes one spin's atoms to the other's, which makes the two spins' bands the same at every k-point. None of the orders that were searched is one.", "The remaining notes are on the crystal's structure and ground state.", "Its volume ends 7% smaller than in the measured structure from which it began. The calculation leaves out thermal and zero-point expansion."]}}